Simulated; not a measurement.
{"formula": "Cs6TlSb3", "space_group": "P2_1/m", "property": "relaxed structure and formation energy", "method": {"name": "r²SCAN+rVV10", "program": "dft"}, "notes": ["A learned potential took the relaxation's first steps, and DFT finished it. No distortion of lower symmetry was looked for, except any that an order of spins or orbitals brings, so the crystal may be unstable against one.", "The values with spin–orbit coupling rest on a further run, with no atom moved. All the others leave it out.", "The hull is built from a list of measured and predicted phases of these elements, in the same method. Most of those were relaxed by a learned potential and then loosely by DFT, which in a few left the potential's cell as it was.", "Without spin–orbit coupling, which lowers free atoms of Tl, Pb, Bi and Po, the cohesive energy is too high.", "A label such as Cs1 counts that element's sites, in the structure's order.", "The formation energy is relative to bcc Cs, hcp Tl and rhombohedral Sb.", "Our list of phases has no other structure of this formula, so none was compared.", "Without spin–orbit coupling, a narrow gap in r²SCAN+rVV10 of a compound of Sb, Te, Hg or Tl can be too wide as well as too narrow."], "structure": {"cell": {"a": 11.01, "b": 6.514, "c": 12.942, "beta": 101.38}, "sites": [["Cs", "2e", 0.0386, 0.25, 0.0763], ["Cs", "2e", 0.0521, 0.25, 0.4502], ["Cs", "2e", 0.3715, 0.25, 0.9836], ["Cs", "2e", 0.3768, 0.25, 0.3283], ["Cs", "2e", 0.409, 0.25, 0.6364], ["Cs", "2e", 0.735, 0.25, 0.2131], ["Tl", "2e", 0.8272, 0.25, 0.721], ["Sb", "2e", 0.0872, 0.25, 0.7714], ["Sb", "2e", 0.6818, 0.25, 0.8824], ["Sb", "2e", 0.7087, 0.25, 0.5054]], "relaxed_in": "r²SCAN+rVV10", "before_relaxation": {"source": "a guess, made by putting other elements into another crystal's structure, and relaxing or resizing it with learned potentials", "space_group": "P2_1/m", "cell": {"a": 11.186, "b": 6.589, "c": 13.018, "beta": 101.27}, "sites": [["Cs", "2e", 0.0355, 0.25, 0.0785], ["Cs", "2e", 0.0503, 0.25, 0.445], ["Cs", "2e", 0.3668, 0.25, 0.981], ["Cs", "2e", 0.3788, 0.25, 0.3255], ["Cs", "2e", 0.4072, 0.25, 0.6351], ["Cs", "2e", 0.7388, 0.25, 0.2128], ["Tl", "2e", 0.8254, 0.25, 0.7218], ["Sb", "2e", 0.0825, 0.25, 0.7704], ["Sb", "2e", 0.6785, 0.25, 0.8816], ["Sb", "2e", 0.7081, 0.25, 0.5062]]}}, "values": {"formation_energy_eV_per_atom": -0.585, "energy_above_hull_meV_per_atom": 0, "cohesive_energy_eV_per_atom": 2.13, "band_gap_eV": 0.88, "gap_is_direct": true, "least_direct_gap_eV": 0.88, "density_g_per_cm3": 4.99, "volume_Å3_per_atom": 45.5, "magnetic_order": "none", "formation_energy_with_spin_orbit_eV_per_atom": -0.594, "band_gap_with_spin_orbit_eV": 0.82, "least_direct_gap_with_spin_orbit_eV": 0.82, "dimensions_of_bonding": 3, "is_polar": false, "nearest_neighbours_Å": {"Tl–Sb": 2.81, "Cs–Sb": 3.73, "Cs–Cs": 3.76}, "neighbours": {"Cs1": "6 Cs at 3.82 to 4.81 Å, 6 Sb at 4.09 to 4.44 Å and 3 Tl (2 at 4.26 and 1 at 4.73 Å)", "Cs2": "6 Cs (5 at 3.76 to 4.18 and 1 at 4.81 Å), 6 Sb at 3.98 to 4.41 Å and 3 Tl (2 at 4.30 and 1 at 4.67 Å)", "Cs3": "4 Sb (1 at 3.73, 2 at 3.79 and 1 at 3.89 Å) and 8 Cs at 4.07 to 4.59 Å", "Cs4": "5 Sb (1 at 3.91, 2 at 4.11 and 2 at 4.22 Å), 7 Cs at 3.93 to 4.48 Å and 2 Tl at 3.94 Å", "Cs5": "5 Sb at 3.84 to 4.25 Å, 7 Cs at 3.93 to 4.59 Å and 1 Tl at 4.52 Å", "Cs6": "4 Sb (2 at 3.79, 1 at 3.85 and 1 at 4.20 Å) and 8 Cs at 4.08 to 4.49 Å", "Tl": "3 Sb (1 at 2.81, 1 at 2.84 and 1 at 2.87 Å) and 6 Cs (2 at 3.94, 2 at 4.26 and 2 at 4.30 Å)", "Sb1, Sb2 and Sb3": "1 Tl at 2.81 to 2.87 Å and 10 Cs at 3.73 to 4.44 Å"}, "lowest_mixture_of_other_formulas": [{"formula": "Cs2Sb", "space_group": "Pnma", "share_of_atoms": 0.6, "formation_energy_eV_per_atom": -0.616, "structure_is_from": "the Materials Project"}, {"formula": "Cs2TlSb", "space_group": "Imm2", "share_of_atoms": 0.4, "formation_energy_eV_per_atom": -0.492, "structure_is_by_analogy": true}], "energy_above_that_mixture_meV_per_atom": -18}, "notes_on_the_results": {"notes": ["The relaxed crystal is itself among the listed phases, one built by analogy with a form of Cs₆AlSb₃.", "No moments survive from a start with parallel spins.", "The band gap is direct, at Γ."], "on_the_method": {"known_error": "On compounds with a large volume per atom in our tests, it missed measured formation enthalpies by 0.06 eV per atom and volumes by 1.7% on average. Its competing phases and elements may have used any of our builds. Put on one zero, their energies agreed within 0.13 meV per atom in nine of ten, but about one magnetic run in fifty ended in another state."}}, "run_times": {"relaxation_and_ground_state": ["The learned potential PET-MAD, first guess at the structure, which DFT may not use (20 atoms): 10 s on 4 vCPUs (AMD EPYC).", "r²SCAN+rVV10 single point, 2 runs (20 atoms): 12 s (18 k-points) and 20 s (12 k-points, spin-polarised) on 16 vCPUs (Intel Xeon).", "r²SCAN+rVV10 relaxation, 2 runs (20 atoms): 24 s (50 k-points, 2 steps) and 39 s (24 k-points, 6 steps) on 16 vCPUs (Intel Xeon).", "r²SCAN+rVV10 single point with band energies, 2 runs (20 atoms, 24 k-points): 35 s (bands at 10 k-points) and 77 s (bands at 76 k-points) on 16 vCPUs (Intel Xeon).", "r²SCAN+rVV10+SOC single point with band energies (20 atoms, 18 k-points, bands at 12 k-points): 44 s on 16 vCPUs (Intel Xeon).", "Together these used 68 vCPU-minutes."]}}